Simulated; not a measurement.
{"formula": "C12H14AgF6N6P", "space_group": "C2/c", "property": "Bader charges", "method": {"name": "r²SCAN+rVV10, with Bader's analysis of the density", "program": "our DFT code", "known_error": "In our tests on over 100 crystals, our DFT code's and VASP's mean charges of an element differed by 0.01 e in the median, and by about 0.3 e at most, in perchlorates, where our DFT code's match a calculation with all the electrons."}, "notes": ["Sites are numbered by element in the order of the structure's list, and are given only where an element's atoms differ by 0.05 e or more.", "A Bader charge is not an oxidation state: in a salt it's usually smaller, and in an alloy it also counts how the atoms share the space.", "Our own script averages the atoms' charges, and gives any maximum of the density on a bond between two like atoms of a non-metal or metalloid to those atoms.", "The remaining notes are on the crystal's structure and ground state.", "r²SCAN+rVV10 puts Cu's and Ag's filled d levels too high, so such a compound's gap is typically 0.6 to 1.1 eV too narrow, and can close."], "structure": {"cell": {"a": 15.405, "b": 6.418, "c": 15.743, "beta": 106.89}, "sites": [["Ag", "4c", 0.25, 0.25, 0], ["C", "8f", 0.0322, 0.0575, 0.4277], ["C", "8f", 0.0562, 0.1459, 0.0621], ["C", "8f", 0.1524, 0.1563, 0.5619], ["C", "8f", 0.1632, 0.3513, 0.5248], ["C", "8f", 0.2227, 0.0644, 0.3485], ["C", "8f", 0.2363, 0.2546, 0.3125], ["P", "4e", 0, 0.5687, 0.25], ["N", "8f", 0.0949, 0.0073, 0.5143], ["N", "8f", 0.2028, 0.1074, 0.6444], ["N", "8f", 0.2256, 0.4856, 0.5696], ["H", "8f", 0.0174, 0.0873, 0.8901], ["H", "8f", 0.0438, 0.2899, 0.0232], ["H", "8f", 0.063, 0.1622, 0.3906], ["H", "8f", 0.1041, 0.1779, 0.1264], ["H", "8f", 0.1227, 0.3998, 0.4596], ["H", "8f", 0.1722, 0.0467, 0.8131], ["H", "8f", 0.1955, 0.2975, 0.2463], ["F", "4e", 0, 0.317, 0.25], ["F", "4e", 0, 0.8202, 0.25], ["F", "8f", 0.0559, 0.4323, 0.6774], ["F", "8f", 0.0947, 0.4298, 0.8298]], "relaxed_in": "r²SCAN+rVV10", "starting_structure": "a measured one from the Crystallography Open Database"}, "values": {"mean_charges_e": {"Ag": 0.62, "C": 0.57, "P": 3.99, "N": -1.27, "H": 0.08, "F": -0.83}, "charges_of_unlike_sites_e": {"C1": 0.34, "C2": 0.34, "C3": 1.05, "C4": 0.55, "C5": 0.5, "C6": 0.62, "N1": -1.24, "N2": -1.27, "N3": -1.3, "H1": 0.08, "H2": 0.03, "H3": 0.07, "H4": 0.08, "H5": 0.11, "H6": 0.12, "H7": 0.09}, "mean_basin_volumes_Å3": {"Ag": 23.3, "C": 8.2, "P": 2.2, "N": 12.7, "H": 5.8, "F": 14.9}}, "ground_state": {"method": "r²SCAN+rVV10", "program": "our DFT code", "energy_above_hull_meV_per_atom": 222, "magnetic_order": "none"}, "notes_on_the_results": {"notes": ["The remaining notes are on the crystal's structure and ground state.", "Its volume ends 5% smaller than in the measured structure from which it began. The calculation leaves out thermal and zero-point expansion."]}, "run_times": {"this_property": ["Our DFT code, r²SCAN+rVV10 single point with Bader charges (80 atoms, 48 k-points): 71 s on 16 vCPUs (AMD EPYC)."]}}